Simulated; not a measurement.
{"formula": "CuSe", "space_group": "P6_3/mmc", "property": "relaxed structure and ground state", "method": {"name": "vdW-DF-cx", "program": "VASP 6.6.1", "in_general": "The crystal is relaxed with density functional theory in VASP, a plane-wave PAW code, using vdW-DF-cx, a nonlocal van der Waals functional, with spin. DFT starts from a learned potential's guess (PET-MAD or PET-OMat) where that lies near the starting structure, and from the starting structure too where the guess goes far. A few collinear magnetic orders are tried wherever a moment survives, and the relaxation keeps the starting symmetry unless such an order lowers it. All this is at 0 K, for perfectly ordered crystals, without zero-point energy, spin–orbit coupling or a Hubbard U. VASP gives the energies, forces and stresses, and our own optimiser moves the atoms and the cell, with the stress corrected for the finite cutoff."}, "values": {"volume_Å3_per_atom": 19.76, "density_g_per_cm3": 5.99, "formation_energy_eV_per_atom": -0.079, "band_gap_eV": 0.0, "magnetic_order": "none"}, "structure": {"cell": {"a": 3.985, "c": 17.244}, "sites": [["Cu", "2c", "1/3", "2/3", 0.25], ["Cu", "4f", "1/3", "2/3", 0.6078], ["Se", "2d", "1/3", "2/3", 0.75], ["Se", "4e", 0, 0, 0.0703]], "relaxed_in": "vdW-DF-cx", "starting_structure": "a calculated one from the Materials Project", "before_relaxation": {"space_group": "P6_3/mmc", "cell": {"a": 4.021, "c": 17.485}, "sites": [["Cu", "2c", "1/3", "2/3", 0.25], ["Cu", "4f", "1/3", "2/3", 0.6077], ["Se", "2d", "1/3", "2/3", 0.75], ["Se", "4e", 0, 0, 0.0695]]}}, "notes_on_the_results": {"notes": ["Relaxed CuSe: space group P6_3/mmc, 12 atoms in the primitive cell, 19.76 Å³ per atom, 5.99 g/cm³", "Neighbours: Cu1 has 3 Se at 2.30 Å [CuSe₃ trigonal plane]. Cu2 has 4 Se (3 at 2.39 and 1 at 2.45 Å) [CuSe₄ tetrahedron, angles 106 to 113°]. Se1 has 5 Cu (3 at 2.30 and 2 at 2.45 Å). Se2 has 3 Cu at 2.39 Å and 1 Se at 2.42 Å. The shortest Cu–Cu distance is 3.36 Å.", "Formation energy: −0.079 eV per atom, from fcc Cu (space group Fm-3m) and trigonal Se (space group P3_121).", "Magnetism: no moments. No lower state came from starting with parallel spins.", "Band gap (vdW-DF-cx): none, so it is a metal. The density of states at the Fermi level, averaged over about 0.1 eV, is 0.30 per eV per atom."]}, "run_times": {"this_calculation": ["VASP, vdW-DF-cx single point, 4 runs (12 atoms): from 54 s (50 k-points, spin-polarised, light settings) to 2.2 min (300 k-points) on 16 vCPUs (AMD EPYC), summing to 6.3 min.", "The learned potential PET-OMat, finite-difference Hessian to precondition DFT's relaxation, 2 runs (12 atoms): 9 s each on 4 vCPUs.", "VASP, vdW-DF-cx relaxation, 2 runs (12 atoms, 3 steps): 3.8 min (128 k-points) and 6.3 min (300 k-points) on 16 vCPUs.", "VASP, vdW-DF-cx single point with band energies (12 atoms, 300 k-points, bands at 66 k-points): 3.4 min on 16 vCPUs (AMD EPYC).", "Together these used 5.3 vCPU-hours."]}}